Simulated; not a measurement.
{"formula": "Mg3Hf2ZrN6", "space_group": "C2/m", "property": "spin–orbit splittings at the band edges", "method": {"name": "r²SCAN with spin–orbit coupling", "program": "dft", "known_error": "In our tests on 11 semiconductors with no atom heavier than tellurium, r²SCAN's split-off energies were typically 5% under the measured ones (in Carrier and Wei, arXiv:cond-mat/0403409), while its gaps are usually too narrow, and its spin splittings have had only one test against measurement (Sakano et al., arXiv:1205.3005)."}, "notes": ["The bands, and so the gap, were made self-consistent with spin–orbit coupling, with no atom moved.", "The crystal has an inversion, which with time reversal keeps every level twofold, so no band's spins are split.", "Coordinates of k are in the reciprocal axes of the conventional cell.", "The remaining notes are on the crystal's structure and ground state.", "The gap in r²SCAN is typically 20 to 30% too narrow, by our tests."], "structure": {"cell": {"a": 5.529, "b": 9.576, "c": 5.443, "beta": 109.79}, "sites": [["Mg", "2a", 0, 0, 0], ["Mg", "4g", 0, 0.333, 0], ["Hf", "4h", 0, 0.1667, 0.5], ["Zr", "2d", 0, 0.5, 0.5], ["N", "4i", 0.2437, 0, 0.7377], ["N", "8j", 0.2468, 0.3322, 0.7372]], "relaxed_in": "r²SCAN", "starting_structure": "a calculated one from the Alexandria database"}, "values": {"r²SCAN_gap_without_the_coupling_eV": 1.52, "r²SCAN_gap_with_the_coupling_eV": 1.5, "valence_top_at": "Γ", "conduction_bottom_at": "zone-boundary point k = (0.5, 0.5, −0.5)", "valence_spin_splitting_meV": 0, "valence_spin_splitting_coefficient_α_eV_Å": 0, "conduction_spin_splitting_meV": 0, "conduction_spin_splitting_coefficient_α_eV_Å": 0}, "ground_state": {"method": "r²SCAN", "program": "dft", "energy_above_hull_meV_per_atom": 13, "magnetic_order": "none"}, "notes_on_the_results": {"notes": ["Without the coupling, the valence edge at Γ has three levels within 122 meV. With it, the second pair of levels there lies 55 meV lower than the first, and the third 156 meV lower. The closest fit to one threefold level has a split-off energy of 74 meV. That doesn't count as a value, since the fit misses one of the levels by 12 meV.", "Without the coupling, the conduction edge isn't a threefold level that lies clear of the other bands, so it gets no split-off energy."]}, "run_times": {"this_property": ["r²SCAN+SOC single point with band energies (12 atoms, 80 k-points, with a search for the band edges over many further k-points): 10 s on 16 vCPUs (AMD EPYC)."]}}